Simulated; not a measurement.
{"formula": "RbYbS2", "space_group": "R-3m", "property": "band gap", "method": {"name": "HSE06, without phonons or spin–orbit coupling", "program": "dft", "known_error": "We have no test on such magnets, and in our tests on 44 magnetic insulators of 3d metals HSE06 missed the measured gap by 0.7 eV on average."}, "notes": ["Whether the gap is direct is judged in the zone of the magnetic cell, which is 4 times as large as the crystal's primitive cell and folds its bands.", "HSE06 with spin–orbit coupling isn't set up here for magnets.", "Spin–orbit coupling, which is left out, splits a partly filled f shell, and may change this gap markedly.", "The remaining notes are on the crystal's structure and ground state.", "r²SCAN binds trivalent Yb too weakly, by about 0.6 eV for each Yb atom beyond its usual error, and divalent YbCl₂ by 0.4, in our tests against measurement. It also puts Yb's filled 4f levels too high, which narrows the gap of a compound of divalent Yb or closes it.", "r²SCAN+rVV10 can give a metal moments that are too large, or that the real one lacks, and can choose the wrong order."], "caution": "The crystal's structure or ground state is in some doubt; see the notes after the results.", "structure": {"cell": {"a": 4.018, "c": 22.567}, "sites": [["Rb", "3a", 0, 0, 0], ["Yb", "3b", 0, 0, 0.5], ["S", "6c", 0, 0, 0.2298]], "relaxed_in": "r²SCAN+rVV10", "starting_structure": "a measured one from the Crystallography Open Database"}, "values": {"band_gap_eV": 2.25, "gap_type": "indirect, but nearly direct", "least_direct_gap_eV": 2.27, "band_gap_with_spin_orbit_eV": null, "sizes_of_the_largest_moments_within_atomic_spheres_μB": {"Yb": 0.97}}, "ground_state": {"method": "r²SCAN+rVV10", "program": "dft", "energy_above_hull_meV_per_atom": 1, "band_gap_eV": 0.0, "band_gap_with_spin_orbit_eV": 0.0, "magnetic_order": "antiferromagnetic"}, "notes_on_the_results": {"notes": ["The structure was relaxed as a metal's, since r²SCAN+rVV10 leaves it no gap.", "The remaining notes are on the crystal's structure and ground state.", "With an open 4f shell on Yb, the crystal may really have a gap: in our tests r²SCAN left none in NaYbS₂, to which HSE06 gave 2.2 eV."]}, "run_times": {"this_property": ["HSE06 single point with band energies, 2 runs (16 atoms, 36 k-points, spin-polarised): 20 min (bands at 5 k-points) and 22 min (bands at 6 k-points) on 16 vCPUs (AMD EPYC)."]}}